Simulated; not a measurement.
{"formula": "InAlF6", "space_group": "P-31c", "property": "electric field gradients and quadrupole couplings", "method": {"name": "r²SCAN", "program": "dft", "known_error": "In our tests on 74 crystals, 83 quadrupole couplings of various elements lay typically 10% from the measured ones, and within 25% four times in five, though small ones can be far off."}, "notes": ["The gradients are for atoms at rest. Vzz is the tensor's principal value of largest size. A coupling is the size of eQVzz/h, for the isotope's tabulated quadrupole moment Q (Stone, IAEA, INDC(NDS)-0833, 2021).", "Spin–orbit coupling is left out, which can move the gradients at and beside In. In our tests it moved some heavy elements' by next to nothing, and Bi's in Bi₂Se₃ by over half.", "The remaining notes are on the crystal's structure and ground state.", "The gap of a halide in r²SCAN is typically 25 to 35% too narrow, by our tests."], "caution": "The crystal's structure or ground state is in some doubt; see the notes after the results.", "structure": {"cell": {"a": 4.924, "c": 9.149}, "sites": [["In", "2c", "1/3", "2/3", 0.25], ["Al", "2b", 0, 0, 0], ["F", "12i", 0.0169, 0.3074, 0.1147]], "relaxed_in": "r²SCAN", "starting_structure": "a calculated one from the Alexandria database"}, "values": {"sites": {"In": {"Vzz_1e21_V_per_m2": -2.79, "asymmetry": 0.0, "isotope": "115In", "quadrupole_coupling_size_MHz": 52.2, "highest_NQR_line_MHz": 8.69}, "Al": {"Vzz_1e21_V_per_m2": -0.178, "asymmetry": 0.0, "Vzz_axis": "along c", "isotope": "27Al", "quadrupole_coupling_size_MHz": 0.63, "highest_NQR_line_MHz": 0.189}, "F": {"Vzz_1e21_V_per_m2": 11.6, "asymmetry": 0.28}}}, "ground_state": {"method": "r²SCAN", "program": "dft", "energy_above_hull_meV_per_atom": 10, "magnetic_order": "none"}, "notes_on_the_results": {"notes": ["By Löwdin's projections, Al's p orbital along the axis of Vzz holds 0.36 electrons, and the two across it 0.35 each on average. These counts move charge from anions to cations, so they compare only between sites with like neighbours, and to about 0.03 electron. In our tests an imbalance of under 0.2 electron followed the gradient poorly.", "The remaining notes are on the crystal's structure and ground state.", "Another structure of this formula, one from Alexandria in space group R-3, lies 10 meV per atom below the crystal."]}, "run_times": {"this_property": ["r²SCAN single point with electric field gradients (16 atoms, 256 k-points): 7 s on 4 vCPUs (AMD EPYC).", "r²SCAN single point (16 atoms, 256 k-points): 12 s on 4 vCPUs (AMD EPYC).", "Together these used 76 vCPU-seconds."]}}